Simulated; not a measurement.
{"step": "(Cp)* → CHCHCHCHCH*", "abbreviations": {"Cp": "cyclopentadienyl, C5H5"}, "face": "RuAl(110)", "about": "Part of a network of reactions for the thermal atomic layer deposition of RuAl on itself. The slab was cut from the crystal at rev-vdW-DF2's lattice (a = 2.993 Å), and is 6.3 Å thick, with its lowest 50% of atoms held and Al and Ru outermost. In rev-vdW-DF2 its surface energy is 42% above that of the lowest face that was tried, (100), at chemical potentials midway between those of the film's equilibria with its two neighbouring solids. In rev-vdW-DF2's tests of this slab with Cl, CO and an adatom, a finer k-mesh than the energies' moved an energy of adsorption by up to 0.007 eV (0.4%), a wider cell (where the site was the same) by 0.01 eV (0.6%), and more held layers by 0.05 eV (2.7%), where the percentages are of those energies' mean size. The clean slab has no moment in rev-vdW-DF2, but r²SCAN+rVV10 has a magnetic state that is 1 meV an atom lower, which isn't used.", "method": "Plane-wave PAW DFT in our DFT code. rev-vdW-DF2 made the structures and vibrations, from starts that learned potentials proposed, and r²SCAN+rVV10, optB88-vdW and RPBE are single points on those structures. optB88-vdW is close kin to rev-vdW-DF2, so their agreement shows little, and RPBE has no dispersion, so it binds large fragments too weakly. A star marks what is adsorbed. Each fragment is alone in its cell on a clean face, where a film that grows is crowded and rough. Energies are electronic, with no zero-point energy unless they say so. The slab is Al32Ru32, with its lowest 32 atoms held, in a cell of 1.01 nm² by 22.5 Å, with a dipole correction. Its k-mesh is 2×2 shifted for structures and 3×3 for energies, which are extrapolated from a Gaussian smearing of 0.2 eV. Each energy had a search for lower electronic states. rev-vdW-DF2's also tested for a magnet, and the other methods have spin only where it found one. Wavenumbers are with the slab held still, so by the reduced mass the stretch of a bond to one of its atoms is too low, by up to about half where that atom is much the lighter. Reactants and products are each at their lowest found, and apart, from runs that aren't among those timed here. Atoms count as bonded within 1.22 times the sum of their covalent radii plus 0.1 Å, and hollows of different stacking aren't told apart.", "search": "The learned potential PET-MAD began 18 scans and 40 guesses with the bonds half made, and refined the lowest, which it also tried at 24 other places. Another learned potential climbed from 32 copies of the lowest tops. DFT tried 3 of the lowest paths, and a lower one may exist. Moves between sites and conformers are taken to be faster than the step. One calculator jumped between all these structures, which is the likely cause of any warning on its trajectory's energy.", "known_errors": ["Against 15 barriers of small molecules on Ru, Rh, Ir and NiAl, derived from measurements (three are those of functionals that match molecular beams, one of them RPBE), the mean absolute error was 0.41 eV (46% of the mean size) in rev-vdW-DF2, 0.50 (55%) in r²SCAN+rVV10, 0.35 (39%) in optB88-vdW and 0.16 (18%) in RPBE. On average rev-vdW-DF2 put the 7 from the gas 0.56 eV (77%) too low, the 5 splittings on the surface 0.29 eV (31%) too low and the 3 recombinations 0.28 eV (22%) too high. In rev-vdW-DF2, 29 differences between them of over 0.2 eV (0.87 on average) were 58% off, and 86% had the right sign. So rev-vdW-DF2 missed our pass mark (0.2 eV and 25%, with differences under 50% off and 85% right in sign). RPBE met it. Trends between faces are barely tested. No measured case had a halogen, a precursor or a large ligand, or was on Mo or a silicide.", "A random 162 steps were searched again on PET-MAD alone, about three times as hard and from another seed. In rev-vdW-DF2 its top was over 0.1 eV lower (about 14% of a typical barrier) in 24, and that much higher in 11. Only 10 of the lower ones were converged saddles that lead to the products, and those were at most 0.5 eV lower.", "As a test of the program alone, VASP made r²SCAN+rVV10 single points on the same structures for 1099 steps of smaller fragments without spin. Its barriers differed from our DFT code's by a mean 0.004 eV (0.6% of their mean size), and by at most 0.03."], "outcome": "The top is a saddle that was converged on DFT's forces, with a negative curvature along its mode. DFT relaxations from its two sides gave the structures before and after it. Those could stop at 0.05 eV/Å, so either may be a shelf and no true minimum.", "top_above_the_reactants_eV": {"rev-vdW-DF2": 0.91, "r²SCAN+rVV10": 0.87, "optB88-vdW": 0.93, "RPBE": 1.08, "range": "0.21 eV, 22% of their mean size (0.06 eV without RPBE)"}, "reaction_energy_eV": {"rev-vdW-DF2": 0.26, "r²SCAN+rVV10": 0.13, "optB88-vdW": 0.29, "RPBE": 0.42, "range": "0.29 eV, 105% of their mean size (0.16 eV without RPBE)", "signs": "agree"}, "rates": {"about": "By transition-state theory, at kT/h over the highest in free energy of the top and the two sides, with no tunnelling, diffusion or count of equivalent paths. Where two fragments meet, a constant is per site, and is to be multiplied by both coverages. The adsorbate's atoms vibrate harmonically on a rigid slab, with imaginary modes and those under 50 cm⁻¹ raised to that, which understates the entropy of what is loosely bound.", "°C": [200, 300, 400], "forward": {"rev-vdW-DF2_zero_point_change_to_the_top_eV": -0.13, "rev-vdW-DF2_prefactor_over_the_top_at_300_°C_per_s": "3.8e+12", "log10_rate_constant_per_s": {"rev-vdW-DF2": [4.3, 5.8, 6.8], "r²SCAN+rVV10": [4.7, 6.1, 7.1], "optB88-vdW": [4.0, 5.6, 6.7], "RPBE": [2.4, 4.3, 5.6], "range": [2.3, 1.8, 1.5], "range_without_RPBE": [0.7, 0.5, 0.4]}}, "backward": {"rev-vdW-DF2_zero_point_change_to_the_top_eV": -0.01, "rev-vdW-DF2_prefactor_over_the_top_at_300_°C_per_s": "7.2e+12", "log10_rate_constant_per_s": {"rev-vdW-DF2": [6.1, 7.3, 8.1], "r²SCAN+rVV10": [5.1, 6.5, 7.4], "optB88-vdW": [6.2, 7.4, 8.2], "RPBE": [5.9, 7.2, 8.0], "range": [1.1, 0.9, 0.8], "range_without_RPBE": [1.1, 0.9, 0.8]}}}, "in_rev-vdW-DF2": {"apart": {"(Cp)*": "C to 1 Al and 1 Ru (×2); C to 1 Ru (×3)", "CHCHCHCHCH*": "C to 1 Al and 2 Ru; H to 1 Ru; C to 1 Ru; C to 1 Al and 1 Ru (×2); C to 2 Ru"}, "along_the_path": {"before": {"eV_against_the_top_on_the_structures_mesh": -0.53, "parting_C1–C3_Å": 1.56, "bonded": "C to 1 Al and 1 Ru (×4); C to 1 Ru"}, "top": {"eV_against_the_top_on_the_structures_mesh": 0.0, "parting_C1–C3_Å": 2.3, "bonded": "C to 1 Al and 2 Ru; C to 1 Al and 1 Ru (×3); C to 1 Ru"}, "after": {"eV_against_the_top_on_the_structures_mesh": -0.16, "parting_C1–C3_Å": 3.0, "bonded": "C to 1 Al and 2 Ru; C to 1 Al and 1 Ru (×2); C to 1 Ru (×2)"}}, "at_the_top": {"bonds_to_the_slab_Å": {"C1–Al(s)": [2.04], "C1–Ru(s)": [2.18, 2.44], "C3–Ru(s)": [2.05], "C3–Al(s)": [2.18], "C5–Ru(s)": [2.15], "C7–Ru(s)": [2.31], "C7–Al(s)": [2.38], "C9–Ru(s)": [2.24], "C9–Al(s)": [2.52]}, "own_bonds_Å": {"C3–C5": 1.47, "C5–C7": 1.44, "C1–C9": 1.45, "C7–C9": 1.53}, "bader_charge_e": -1.47, "bader_charges_e": {"C1": -0.67, "C3": -0.46, "C5": -0.1, "C7": -0.28, "C9": -0.19}, "work_function_eV": {"clean": 4.91, "with_it": 4.29}, "d_band_centre_of_the_bonded_atoms_when_clean_eV": -0.83, "largest_move_of_a_slab_atom_Å": 0.23, "wavenumbers_cm-1": "204i 149 204 243 300 409 420 466 492 526 655 691 736 756 815 828 910 948 1006 1038 1096 1117 1225 1280 1313 2887 2931 2988 3004 3037", "structure_Å": "C1 0.00 0.00 1.50; H2 0.06 -0.86 2.19; C3 -2.20 0.65 1.64; H4 -2.37 -0.12 2.41; C5 -1.85 2.02 2.03; H6 -2.53 2.55 2.72; C7 -0.47 2.43 1.94; H8 -0.17 3.29 2.54; C9 0.54 1.28 1.90; H10 1.25 1.33 2.73; Al(s) -1.05 0.43 -0.20; Ru(s) 1.59 0.49 0.09; Ru(s) 0.00 -1.95 0.03; Ru(s) -3.55 0.41 0.11; Ru(s) -1.78 2.98 0.12; Al(s) 0.80 2.92 0.00"}}, "run_times": ["a search for a fragment's poses with the learned potential PET-MAD (74 atoms): 369 s on 16 vCPUs (Intel Xeon).", "a search for a step's saddles with the learned potential PET-MAD (74 atoms): 402 s on 16 vCPUs (Intel Xeon).", "rev-vdW-DF2 search for a saddle and its ends in our DFT code, with the learned potential PET-MAD choosing the steps, 2 runs (74 atoms): 398 to 401 s each on 16 vCPUs (AMD EPYC).", "rev-vdW-DF2 relaxation of a slab in our DFT code (64 atoms): 22 s on 16 vCPUs (AMD EPYC).", "rev-vdW-DF2 single point on a slab in our DFT code, with a search for lower electronic states, 3 runs (64 to 74 atoms): 40 to 566 s each on 16 vCPUs (Intel Xeon).", "r²SCAN+rVV10 single point on a slab in our DFT code, with a search for lower electronic states, 2 runs (64 to 74 atoms): 60 to 103 s each on 16 vCPUs (AMD EPYC).", "optB88-vdW single point on a slab in our DFT code, with a search for lower electronic states, 2 runs (64 to 74 atoms): 61 to 108 s each on 16 vCPUs (Intel Xeon).", "RPBE single point on a slab in our DFT code, with a search for lower electronic states, 2 runs (64 to 74 atoms): 22 to 24 s each on 16 vCPUs (AMD EPYC, Intel Xeon).", "searches for saddles and their ends with a learned potential, and not DFT (74 atoms): 15 s on one shared H100.", "rev-vdW-DF2 force constants of an adsorbate by finite differences in our DFT code, 2 runs (74 atoms): 376 to 524 s each on 16 vCPUs (Intel Xeon)."]}